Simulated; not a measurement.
{"formula": "KAgCl4", "space_group": "C2/c", "property": "relaxed structure and formation energy", "method": {"name": "r²SCAN+rVV10", "program": "dft"}, "notes": ["A learned potential took the relaxation's first steps, and DFT finished it. No distortion of lower symmetry was looked for, except any that an order of spins or orbitals brings, so the crystal may be unstable against one.", "The hull is built from a list of measured and predicted phases of these elements, in the same method. Most of those were relaxed by a learned potential and then loosely by DFT, which in a few left the potential's cell as it was.", "In our tests the cohesive energies of 22 transition metals missed by 0.4 eV per atom on average, and a compound carries its elements' errors in proportion.", "A label such as Cl1 counts that element's sites, in the structure's order.", "The formation energy is relative to bcc K, fcc Ag and Cl₂ molecules.", "The gap of a halide in r²SCAN+rVV10 is typically 25 to 35% too narrow, by our tests."], "structure": {"cell": {"a": 12.324, "b": 5.558, "c": 9.383, "beta": 102}, "sites": [["K", "4e", 0, 0.2628, 0.25], ["Ag", "4c", 0.25, 0.25, 0], ["Cl", "8f", 0.0594, 0.2419, 0.9316], ["Cl", "8f", 0.2374, 0.4294, 0.6553]], "relaxed_in": "r²SCAN+rVV10", "before_relaxation": {"source": "a calculated one from the Alexandria database", "space_group": "C2/c", "cell": {"a": 13.094, "b": 5.645, "c": 9.93, "beta": 103.66}, "sites": [["K", "4e", 0, 0.2462, 0.25], ["Ag", "4c", 0.25, 0.25, 0], ["Cl", "8f", 0.0663, 0.2539, 0.9384], ["Cl", "8f", 0.2483, 0.4401, 0.6569]]}}, "values": {"formation_energy_eV_per_atom": -1.109, "energy_above_hull_meV_per_atom": 30, "cohesive_energy_eV_per_atom": 2.67, "band_gap_eV": 1.29, "gap_is_direct": false, "least_direct_gap_eV": 1.35, "density_g_per_cm3": 3.05, "volume_Å3_per_atom": 26.2, "magnetic_order": "none", "dimensions_of_bonding": 3, "is_polar": false, "nearest_neighbours_Å": {"Ag–Cl": 2.3, "K–Cl": 3.22}, "neighbours": {"K": "10 Cl at 3.22 to 3.65 Å", "Ag": "6 Cl (2 at 2.30, 2 at 2.33 and 2 at 3.36 Å) [AgCl₄ square]", "Cl1": "1 Ag at 2.30 Å and 3 K (1 at 3.22, 1 at 3.24 and 1 at 3.28 Å)", "Cl2": "2 Ag at 2.33 and 3.36 Å and 2 K at 3.35 and 3.65 Å"}, "lowest_mixture_of_other_formulas": [{"formula": "KAgCl3", "space_group": "Pnma", "share_of_atoms": 0.833, "formation_energy_eV_per_atom": -1.326, "structure_is_from": "Alexandria"}, {"formula": "Cl2", "space_group": "Cmce", "share_of_atoms": 0.167, "formation_energy_eV_per_atom": -0.207, "structure_is_from": "the Materials Project"}], "energy_above_that_mixture_meV_per_atom": 30}, "notes_on_the_results": {"notes": ["Through its 6 Cl, Ag shares corners with 4 Ag (Ag–Cl–Ag 147°). That count leaves out K.", "Another structure of this formula, one built by analogy with a form of KAuCl₄, in space group P2_1/c, lies 4 meV per atom below the crystal, which counts as a tie, and has nearly the same volume.", "No moments survive from a start with parallel spins.", "The band gap is indirect, from a point near k = (0.18, 0.39, 0.27) to the zone-boundary point k = (1, 0, 0). The least direct gap lies at a point near k = (0.01, 0.58, −0.01). Here k is in the reciprocal axes of the conventional cell."], "on_the_method": {"known_error": "On compounds with a large volume per atom in our tests, it missed measured formation enthalpies by 0.06 eV per atom and volumes by 1.7% on average. Its competing phases and elements may have used any of our builds. Put on one zero, their energies agreed within 0.13 meV per atom in nine of ten, but about one magnetic run in fifty ended in another state."}}, "run_times": {"relaxation_and_ground_state": ["The learned potential PET-MAD, first guess at the structure, which DFT may not use (12 atoms): 16 s on 4 vCPUs (Intel Xeon).", "r²SCAN+rVV10 single point (12 atoms, 30 k-points, spin-polarised): 13 s on 4 vCPUs (Intel Xeon).", "r²SCAN+rVV10 single point (12 atoms, 120 k-points): 6 s on 16 vCPUs (Intel Xeon).", "r²SCAN+rVV10 relaxation (12 atoms, 30 k-points, 6 steps): 10 s on 16 vCPUs (Intel Xeon).", "r²SCAN+rVV10 single point with band energies, 3 runs (12 atoms, 30 k-points): from 7 s (bands at 35 k-points) to 10 s (bands at 30 k-points) on 16 vCPUs (Intel Xeon), summing to 27 s.", "r²SCAN+rVV10 single point with band energies (12 atoms, 30 k-points, bands at 15 k-points): 10 s on 4 vCPUs (Intel Xeon).", "Together these used 14 vCPU-minutes."]}}